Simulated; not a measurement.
{"formula": "TeO2", "space_group": "P4_12_12", "property": "core-level shift in X-ray photoemission", "of": {"line": "Te 3d", "reference": "NiTe₂, in space group 164"}, "method": {"name": "r²SCAN without spin–orbit coupling, with a core electron taken out of one atom in a supercell of 48 atoms, and the valence electrons relaxed (ΔSCF). Our own script subtracts the reference crystal's result", "program": "VASP 6.6.1, with our DFT code and pydefect 0.10.1 for a charged supercell's images", "known_error": "In our tests on 16 lines of oxides with a gap, 11 shifts were 0.4 to 1.5 eV above the measured ones, by 1.1 on average, and the others, which were Ti's and those of the narrow-gap Bi₂O₂Se, were up to 0.8 below them."}, "notes": ["The hole leaves the supercell charged. The screening part includes a correction of +0.46 eV for its periodic images, with the electrons' permittivity of 4.8 to 5.4 that our DFT code gives in r²SCAN.", "Counted from the valence band's top, as the known error's measurements of such crystals are too, a shift tells as much of that top as of the atom's charge. Counted from the Fermi level, as most spectra are, the line would lie higher by up to that top's real distance from the conduction band. The top is r²SCAN's, whose error differs between kinds of state, so a small shift between two crystals with unlike tops may be the functional's.", "A positive shift is a higher binding energy than the reference's. The initial-state part is from the level's depth in the ground state, and the screening part is positive where the hole is screened less well than in the reference. Satellites, vibrations and surfaces are left out.", "The level's depth is from the crystal's own cell, and the screening part from two runs of the supercell with the same settings, with the hole and without. There the hole's atom is a species of its own, and the others may have softer PAW files.", "The reference was calculated at its measured structure.", "The remaining notes are on the crystal's structure and ground state.", "The gap in r²SCAN is typically 20 to 30% too narrow, by our tests."], "values": {"binding_energy_from_the_valence_band_top_eV": 574.85, "binding_energy_shift_eV": 2.23, "initial_state_part_eV": 0.32, "screening_part_eV": 1.91, "counted_from": "the valence band's top", "reference_counted_from": "the Fermi level"}, "structure": {"cell": {"a": 4.845, "c": 7.704}, "sites": [["Te", "4a", 0.0299, 0.0299, 0], ["O", "8b", 0.1389, 0.262, 0.184]], "relaxed_in": "r²SCAN", "starting_structure": "a calculated one from the Materials Project"}, "ground_state": {"method": "r²SCAN", "program": "our DFT code", "energy_above_hull_meV_per_atom": 0, "magnetic_order": "none"}, "notes_on_the_results": {"notes": ["The remaining notes are on the crystal's structure and ground state.", "The crystal's relaxation began in space group P2_12_12_1 with 12 atoms in the primitive cell, and ended within 0.03 Å of the higher symmetry of space group P4_12_12."]}, "run_times": {"this_property": ["Our DFT code, r²SCAN DFPT permittivity and Born charges with their ground state (12 atoms, 75 k-points, further k-points of its own for the field's response): 7 s on 16 vCPUs (AMD EPYC).", "pydefect, image-charge correction: 1 s on 4 vCPUs (AMD EPYC).", "Its runs, timed or not, include those on its reference."]}}